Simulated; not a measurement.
{"formula": "Ti6PdZn", "space_group": "Pm-3", "property": "magnetic moments under pressure", "method": {"name": "r²SCAN, from cells of slightly less and more volume with the shape and atoms relaxed, at 0 K", "program": "dft", "known_error": "In our tests of r²SCAN on three strongly magnetic metals, the net moment's fall with pressure was within 12% of the measured one in two of them, but three times too small in YFe₂, and in 29 crystals whose d ln m/d ln V was 1 or more, another meta-GGA found no magnetic order in half, and typically differed by a factor of two in the rest."}, "caution": "The crystal's structure or ground state is in some doubt; see the notes after the results.", "structure": {"cell": {"a": 5.05}, "sites": [["Ti", "6f", 0.2526, 0, 0.5], ["Pd", "1a", 0, 0, 0], ["Zn", "1b", 0.5, 0.5, 0.5]], "relaxed_in": "r²SCAN", "starting_structure": "a calculated one from the Open Quantum Materials Database"}, "values": {"log_moment_slope_with_log_volume": 2.55, "hydrostatic_bulk_modulus_GPa": 127}, "ground_state": {"method": "r²SCAN", "program": "dft", "energy_above_hull_meV_per_atom": 10, "magnetic_order": "antiferromagnetic"}, "notes_on_the_results": {"notes": ["With 2% less and more volume (steps of 0.02 in ln V), and the shape and atoms relaxed, in the same magnetic order, the pressure changes by +2.63 and −2.43 GPa, which is a bulk modulus of 127 GPa.", "The integral of the spin density's size, which is 0.42 μB per atom, changes by −5.11% when squeezed and by +5.07% when stretched, so d ln m/d ln V is 2.55.", "The remaining notes are on the crystal's structure and ground state.", "DFT often gives a metal weak moments that the real one lacks, so this one's may not be real.", "In its magnetic order, a distortion strains the crystal by up to 0.3% and shifts atoms by up to 0.02 Å, which is averaged out in the structure that is given."]}, "run_times": {"this_property": ["r²SCAN relaxation in a fixed cell, 5 runs (16 atoms, 7×7×7 k-mesh, spin-polarised): from 13 s (1 step) to 35 s (3 steps) on 16 vCPUs (AMD EPYC), summing to 1.9 min."]}}